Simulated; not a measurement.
{"series": "Responses to fields and strains: HfO2 with n Mg on cation sites and n anion vacancies, in a cell of 32 formula units, as a (111) film at -2% strain", "what_changes": "the number n", "about": "These values are gathered from the members' own records, and the series may have further members that aren't given here. A pair of members is compared in the methods that have both. The methods disagree on it if two put it in opposite orders, each by more than any stated margin, and it's otherwise too close to tell if one is within that margin. Signs are counted likewise. A percentage is null where the mean size is within the margin. Agreement between methods doesn't show that they're right.", "quantities": [{"quantity": "the polar phase's static permittivity normal to the film", "methods_and_checks": ["DFT, for one domain at 0 K, from structures that the learned potential PET-MAD proposed. Each functional has its own relaxations. Against measurements, the static permittivity of stress-free cells in r²SCAN+rVV10 had errors of −31 to +145% (8 values) in HfO2 and its alloys and −11 to +27% (6 values) in ZrO2 and its alloys."], "members": [{"member": "n = 0 (Hf32O64)", "r²SCAN+rVV10": 21.3, "r²SCAN": 21.9, "PBEsol": 22.6, "LDA": 21.4}, {"member": "n = 1 (Hf31MgO63)", "r²SCAN+rVV10": 21.4, "r²SCAN": 22.1, "PBEsol": 22.8, "LDA": 21.5}, {"member": "n = 2 (Hf30Mg2O62)", "r²SCAN+rVV10": 21.9, "r²SCAN": 22.6, "PBEsol": 23.4, "LDA": 22.3}], "agreement": {"margin": 0.2, "all methods": {"on_each_member's_sign": {"agree": 3, "disagree": 0}, "on_each_pair's_order": {"agree": 2, "disagree": 0, "too_close_to_tell": 1}}, "r²SCAN against r²SCAN+rVV10": {"on_each_member's_sign": {"agree": 3, "disagree": 0}, "on_each_pair's_order": {"agree": 2, "disagree": 0, "too_close_to_tell": 1}, "mean_difference": 0.667, "mean_absolute_difference_as_percent_of_the_mean_size": 3.1, "mean_absolute_difference_in_changes_between_members_as_percent_of_their_mean_size": 16.7}, "PBEsol against r²SCAN+rVV10": {"on_each_member's_sign": {"agree": 3, "disagree": 0}, "on_each_pair's_order": {"agree": 2, "disagree": 0, "too_close_to_tell": 1}, "mean_difference": 1.4, "mean_absolute_difference_as_percent_of_the_mean_size": 6.5, "mean_absolute_difference_in_changes_between_members_as_percent_of_their_mean_size": 33.3}, "LDA against r²SCAN+rVV10": {"on_each_member's_sign": {"agree": 3, "disagree": 0}, "on_each_pair's_order": {"agree": 2, "disagree": 0, "too_close_to_tell": 1}, "mean_difference": 0.2, "mean_absolute_difference_as_percent_of_the_mean_size": 0.9, "mean_absolute_difference_in_changes_between_members_as_percent_of_their_mean_size": 50.0}}}, {"quantity": "the polar phase's e33, in C/m²", "methods_and_checks": ["DFT, for one domain at 0 K, from structures that the learned potential PET-MAD proposed. Each functional has its own relaxations. Signs are for an axis along the polarisation, as counted from the fluorite structure. This quantity wasn't checked against measurements in HfO2 or ZrO2."], "members": [{"member": "n = 0 (Hf32O64)", "r²SCAN+rVV10": -1.75, "r²SCAN": -1.55, "PBEsol": -1.67, "LDA": -1.88}, {"member": "n = 1 (Hf31MgO63)", "r²SCAN+rVV10": -1.61, "r²SCAN": -1.42, "PBEsol": -1.54, "LDA": -1.76}, {"member": "n = 2 (Hf30Mg2O62)", "r²SCAN": -1.09, "PBEsol": -1.19, "LDA": -1.36}]}, {"quantity": "the polar phase's d33 with its plane clamped, in pm/V", "methods_and_checks": ["DFT, for one domain at 0 K, from structures that the learned potential PET-MAD proposed. Each functional has its own relaxations. Signs are for an axis along the polarisation, as counted from the fluorite structure. This quantity wasn't checked against measurements in HfO2 or ZrO2."], "members": [{"member": "n = 0 (Hf32O64)", "r²SCAN+rVV10": -2.49, "PBEsol": -2.52, "LDA": -2.19}, {"member": "n = 1 (Hf31MgO63)", "r²SCAN+rVV10": -2.55, "r²SCAN": -2.85, "PBEsol": -2.62, "LDA": -2.24}, {"member": "n = 2 (Hf30Mg2O62)", "r²SCAN": -3.11, "PBEsol": -2.89, "LDA": -2.38}]}, {"quantity": "the monoclinic phase's static permittivity normal to the film, with its long axis (when stress-free) at about 55° to the film's normal, its twofold axis at about 55° to the film's normal and the normal within its acute angle", "methods_and_checks": ["DFT, for one domain at 0 K, from structures that the learned potential PET-MAD proposed. Each functional has its own relaxations. Against measurements, the static permittivity of stress-free cells in r²SCAN+rVV10 had errors of −31 to +145% (8 values) in HfO2 and its alloys and −11 to +27% (6 values) in ZrO2 and its alloys."], "members": [{"member": "n = 0 (Hf32O64)", "note": "In every method the monoclinic cell lies 29 to 33% of the way from the pure phase to the tetragonal phase, so its permittivity can be far from an undistorted one's.", "r²SCAN+rVV10": 19.1, "r²SCAN": 19.5, "PBEsol": 19.9, "LDA": 19.1}, {"member": "n = 1 (Hf31MgO63)", "note": "In every method the monoclinic cell lies 29 to 34% of the way from the pure phase to the tetragonal phase, so its permittivity can be far from an undistorted one's.", "r²SCAN+rVV10": 19.3, "r²SCAN": 19.5, "PBEsol": 20.0, "LDA": 19.5}, {"member": "n = 2 (Hf30Mg2O62)", "note": "In every method the monoclinic cell lies 33 to 45% of the way from the pure phase to the tetragonal phase, so its permittivity can be far from an undistorted one's.", "r²SCAN+rVV10": 19.4, "r²SCAN": 19.7, "PBEsol": 20.3, "LDA": 21.7}], "agreement": {"margin": 0.2, "all methods": {"on_each_member's_sign": {"agree": 3, "disagree": 0}, "on_each_pair's_order": {"agree": 0, "disagree": 0, "too_close_to_tell": 3}}, "r²SCAN against r²SCAN+rVV10": {"on_each_member's_sign": {"agree": 3, "disagree": 0}, "on_each_pair's_order": {"agree": 0, "disagree": 0, "too_close_to_tell": 3}, "mean_difference": 0.3, "mean_absolute_difference_as_percent_of_the_mean_size": 1.6, "mean_absolute_difference_in_changes_between_members_as_percent_of_their_mean_size": null}, "PBEsol against r²SCAN+rVV10": {"on_each_member's_sign": {"agree": 3, "disagree": 0}, "on_each_pair's_order": {"agree": 1, "disagree": 0, "too_close_to_tell": 2}, "mean_difference": 0.8, "mean_absolute_difference_as_percent_of_the_mean_size": 4.2, "mean_absolute_difference_in_changes_between_members_as_percent_of_their_mean_size": null}, "LDA against r²SCAN+rVV10": {"on_each_member's_sign": {"agree": 3, "disagree": 0}, "on_each_pair's_order": {"agree": 1, "disagree": 0, "too_close_to_tell": 2}, "mean_difference": 0.833, "mean_absolute_difference_as_percent_of_the_mean_size": 4.3, "mean_absolute_difference_in_changes_between_members_as_percent_of_their_mean_size": null}}}, {"quantity": "the tetragonal phase's static permittivity normal to the film, with its fourfold axis at about 55° to the film's normal", "methods_and_checks": ["DFT, for one domain at 0 K, from structures that the learned potential PET-MAD proposed. Each functional has its own relaxations. Against measurements, the static permittivity of stress-free cells in r²SCAN+rVV10 had errors of −31 to +145% (8 values) in HfO2 and its alloys and −11 to +27% (6 values) in ZrO2 and its alloys."], "members": [{"member": "n = 1 (Hf31MgO63)", "note": "In every method the tetragonal cell has distorted with the cell's own period, and only 37 to 48% of the Hf and Zr that could have eight bonds keep them. That can halve its permittivity. The tetragonal phase's ions don't respond linearly to fields of ±1 MV/cm in r²SCAN+rVV10, so its linear values may hold only for much smaller ones.", "r²SCAN+rVV10": 48.0, "r²SCAN": 34.9, "PBEsol": 39.8, "LDA": 29.8}, {"member": "n = 2 (Hf30Mg2O62)", "note": "In every method the tetragonal cell has distorted with the cell's own period, and only 36 to 53% of the Hf and Zr that could have eight bonds keep them. That can halve its permittivity.", "r²SCAN+rVV10": 32.5, "r²SCAN": 38.7, "PBEsol": 50.8}], "agreement": {"margin": 0.3, "all methods": {"on_each_member's_sign": {"agree": 2, "disagree": 0}, "on_each_pair's_order": {"agree": 0, "disagree": 1}}, "r²SCAN against r²SCAN+rVV10": {"on_each_member's_sign": {"agree": 2, "disagree": 0}, "on_each_pair's_order": {"agree": 0, "disagree": 1}, "mean_difference": -3.45, "mean_absolute_difference_as_percent_of_the_mean_size": 24.0, "mean_absolute_difference_in_changes_between_members_as_percent_of_their_mean_size": 124.5}, "PBEsol against r²SCAN+rVV10": {"on_each_member's_sign": {"agree": 2, "disagree": 0}, "on_each_pair's_order": {"agree": 0, "disagree": 1}, "mean_difference": 5.05, "mean_absolute_difference_as_percent_of_the_mean_size": 32.9, "mean_absolute_difference_in_changes_between_members_as_percent_of_their_mean_size": 171.0}}}]}